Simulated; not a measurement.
{"formula": "Ba2CaSnS4", "space_group": "P2/m", "property": "Seebeck coefficient against doping and temperature", "of": {"carriers": "holes"}, "method": {"name": "Boltzmann equation at a constant relaxation time, on HSE06's bands with spin–orbit coupling, as our own script fitted them to its levels and r²SCAN's", "program": "The DFT code and BoltzTraP2 26.3.1", "known_error": "In our only tests with gaps over 1 eV in r²SCAN, on three oxides and TiCoSb, whose gaps reach 2.2 eV, it fell short of all 14 measured coefficients, typically by a third."}, "notes": ["BoltzTraP2 interpolated the bands from 565 k-points that symmetry leaves distinct, and misses further points near the edges by about 2 meV.", "Each mass is that of one parabolic band with as many holes and the same conductivity or Seebeck coefficient.", "The values without an axis are for grains of all orientations side by side. In so low a symmetry the axes are the conductivity's principal ones, which are found anew at each doping and temperature.", "While one sign of carrier conducts, the coefficient depends on how the relaxation time changes with energy, and not on its length. The second set of values has scattering in proportion to the density of states, which in doped crystals missed measurements by more, nearly always falling short, and sometimes had the wrong sign.", "Doping only moves the Fermi level in the static crystal's bands, which is crude at 10²¹ per cm³. Phonon drag and polarons are left out, and whether the crystal can be so doped or so heated isn't calculated.", "The remaining notes are on the crystal's structure and ground state.", "The gap in r²SCAN+rVV10 is typically 20 to 30% too narrow, by our tests."], "values": {"net_doping_per_cm3": [1e+18, 1e+19, 1e+20, 1e+21], "seebeck_coefficient_microvolt_per_K": {"300 K": [494, 304, 163, 82], "600 K": [662, 465, 281, 127], "900 K": [728, 530, 335, 152]}, "seebeck_coefficient_with_scattering_by_density_of_states_microvolt_per_K": {"300 K": [385, 197, 52, 9], "600 K": [521, 324, 144, 39], "900 K": [611, 414, 224, 86]}, "seebeck_coefficient_by_axis_microvolt_per_K": {"best conducting": {"300 K": [486, 296, 151, 73], "600 K": [646, 449, 266, 118], "900 K": [716, 518, 324, 144]}, "second": {"300 K": [490, 301, 183, 89], "600 K": [683, 486, 299, 134], "900 K": [740, 542, 346, 157]}, "third": {"300 K": [516, 326, 165, 86], "600 K": [666, 470, 286, 132], "900 K": [733, 535, 340, 157]}}, "conductivity_over_relaxation_time_1e18_per_ohm_m_s": {"300 K": [0.045, 0.44, 4.0, 30], "600 K": [0.033, 0.33, 3.2, 25], "900 K": [0.025, 0.25, 2.5, 21]}, "conductivity_over_relaxation_time_by_axis_1e18_per_ohm_m_s": {"best conducting": {"300 K": [0.068, 0.66, 5.8, 36], "600 K": [0.045, 0.45, 4.2, 30], "900 K": [0.032, 0.32, 3.1, 25]}, "second": {"300 K": [0.035, 0.34, 3.2, 29], "600 K": [0.028, 0.28, 2.8, 24], "900 K": [0.023, 0.23, 2.3, 20]}, "third": {"300 K": [0.031, 0.31, 3.1, 24], "600 K": [0.026, 0.26, 2.5, 20], "900 K": [0.021, 0.2, 2.0, 17]}}, "fermi_level_below_the_valence_band_top_eV": {"300 K": [-0.07, -0.01, 0.07, 0.2], "600 K": [-0.23, -0.12, 0.01, 0.17], "900 K": [-0.44, -0.26, -0.08, 0.13]}, "conductivity_mass_in_electron_masses": {"300 K": [0.63, 0.64, 0.7, 0.95], "600 K": [0.84, 0.85, 0.89, 1.1], "900 K": [1.1, 1.1, 1.1, 1.4]}, "seebeck_mass_in_electron_masses": {"300 K": [1.0, 1.1, 1.5, 2.9], "600 K": [1.8, 1.9, 2.0, 2.4], "900 K": [2.1, 2.1, 2.1, 2.1]}, "highest_power_factor_over_relaxation_time_1e10_W_per_m_K2_s": {"300 K": 20, "600 K": 42, "900 K": 49}, "doping_at_that_power_factor_per_cm3": {"300 K": 8e+20, "600 K": 7e+20, "900 K": 7e+20}, "seebeck_coefficient_at_that_power_factor_microvolt_per_K": {"300 K": 92, "600 K": 152, "900 K": 179}, "with_a_coefficient_of_at_least_100_microvolt_per_K": {"highest_power_factor_over_relaxation_time_1e10_W_per_m_K2_s": {"300 K": 20}, "doping_at_that_power_factor_per_cm3": {"300 K": 6e+20}, "seebeck_coefficient_at_that_power_factor_microvolt_per_K": {"300 K": 101}}, "gap_of_these_bands_eV": 2.13}, "structure": {"cell": {"a": 7.408, "b": 4.292, "c": 7.477, "beta": 109.38}, "sites": [["Ba", "1a", 0, 0, 0], ["Ba", "1f", 0, 0.5, 0.5], ["Ca", "1e", 0.5, 0.5, 0], ["Sn", "1g", 0.5, 0, 0.5], ["S", "2m", 0.2748, 0, 0.7629], ["S", "2n", 0.2722, 0.5, 0.2517]], "relaxed_in": "r²SCAN+rVV10", "starting_structure": "a calculated one from the Alexandria database"}, "ground_state": {"method": "r²SCAN+rVV10", "program": "dft", "energy_above_hull_meV_per_atom": 99, "magnetic_order": "none"}, "notes_on_the_results": {"notes": ["The bands are r²SCAN's, corrected by a fit to HSE06's own levels at 45 k-points. Near the edges the fit misses a point that is left out of it by about 1 meV, on average.", "The bands have a gap of 2.13 eV, against a gap of 1.66 eV in r²SCAN with spin–orbit coupling.", "Within 0.3 eV of their top, the valence bands have maxima at the zone-boundary point k = (0.5, 0.5, 0) (one valley), at the zone-boundary point k = (0, 0, 0.5) (one valley, 0.03 eV lower), at a point near k = (0.25, 0.23, −0.25) (4 valleys, 0.11 eV lower), at the zone-boundary point k = (0.5, 0, 0) (one valley, 0.14 eV lower) and further off at other points. Here k is in the reciprocal axes of the conventional cell. Valleys with a barrier of under 15 meV between them count as one.", "The highest power factor is sought among the dopings of 10¹⁷ to 10²¹ per cm³ that give the coefficient the carriers' own sign, and leave the Fermi level within 0.5 eV of the gap. At 300 K its coefficient is under 100 μV/K in size, so the carriers' own conduction of heat would leave a poor thermoelectric."]}, "run_times": {"this_property": ["r²SCAN single point, 2 runs (8 atoms): 7 s (48 k-points) and 11 s (168 k-points) on 4 vCPUs (AMD EPYC).", "r²SCAN single point with band energies, 3 runs (8 atoms, 48 k-points): from 6 s (bands at 10 k-points) to 12 s (bands at 109 k-points) on 4 vCPUs (AMD EPYC), summing to 29 s.", "r²SCAN+SOC single point with band energies, 8 runs (8 atoms, 48 k-points): from 7 s (bands at 7 k-points) to 32 s (bands at 147 k-points) on 16 vCPUs, summing to 2.7 min.", "Gaussian-process model of a hybrid's correction to the bands, 3 runs: 1 to 2 s each on 4 vCPUs (Intel Xeon), summing to 5 s.", "HSE06+SOC single point with band energies, 2 runs (8 atoms, 45 k-points, light settings): 94 s (bands at 18 k-points) and 2.1 min (bands at 12 k-points) on 16 vCPUs (Intel Xeon).", "BoltzTraP2, band interpolation and Boltzmann transport (8 atoms, 4 bands, 565 irreducible k-points): 4 s on 4 vCPUs (Intel Xeon).", "BoltzTraP2, band interpolation and search for valleys (8 atoms, 4 bands, 565 irreducible k-points): 3 s on 4 vCPUs (Intel Xeon).", "Together these used 1.8 vCPU-hours."]}}